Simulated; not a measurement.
{"subject": "A step of wet etching: the Si–C bond of SiF₃–C≡CH, attacked in water by OH⁻, with 3 further water molecules", "context": "The cluster is a free molecule that stands for one site of a low-k film, as made or after a plasma, with no lattice to hold it. The etchant is met in TMAH, KOH and ammonia baths. Clusters and etchants are crossed systematically, so this needn't be a workable etch, and one step's rate isn't a film's etch rate.", "cluster_smiles": "C#[C:2][Si:1](F)(F)F", "etchant_smiles": "[OH-:3]", "numbered_atoms": "1 is the centre, 2 leaves it, and 3 or an atom like it attacks. Protons on N, O, S and halogens are free to move, so the names are of the starting forms.", "total_charge": -1, "method": {"search": "A learned potential (OrbMol-v2), with a correction for the solvent that we fitted to DFT, searched at random for the complexes, intermediates and saddles, with protons passing directly or by way of the other molecules. It kept only paths on which the named etchant breaks the named bond, though a water may bind the centre too, and which leave the cluster's other bonds whole. So an attack by another of the molecules, on another bond or on a capping group may be faster. Most of that search ran on a quicker network that we taught to copy the potential, which then refined the lowest. All structures are closed shells, so no path by way of radicals, or of the solid's own electrons and holes, was searched.", "structures_and_vibrations": "B3LYP-D4 in PySCF, in a C-PCM continuum of water with SMD's radii (but at least 2 Å for metals), then converged the lowest candidates, followed each saddle downhill to both its ends by relaxations in short steps, and gave the vibrations, by differences of its forces. Its basis is def2-SVP on H to F, and def2-TZVP on heavier atoms without the main groups' f functions, with diffuse functions on N, chalcogens and halogens. Every structure, vibration and energy here is from DFT or beyond. ", "energies": "Final energies are single points by PySCF, in the def2-TZVPD basis with density fitting, in SMD's continuum of water at 25 °C, with SMD18's radii for Br and I and at least 2 Å for each metal. Elements past Kr have def2's scalar-relativistic core potentials, and there is no other relativity, no spin–orbit coupling and no counterpoise correction. The second continuum is C-PCM, with 1.2 times the van der Waals radii (1.32 Å for H, and at least 2.4 Å for metals) and no surface tensions. The values in a vacuum are on the same structures. There most ions with two or more negative charges don't bind their last electrons, which only the basis holds in. CCSD(T) is a composite estimate of its basis limit in a vacuum, with ωB97M-V's solvation energy added: Hartree–Fock in quadruple zeta, MP2's correlation extrapolated from triple and quadruple zeta (both by PySCF), and Psi4's DLPNO-CCSD(T) less its local MP2 in triple zeta, with its normal cut-offs, but for a tight one on pairs and looser ones on triples. The bases are jun-cc-pV(n+d)Z for H, B to F and Al to Cl, cc-pwCVnZ for the d block, and aug-cc-pwCVnZ less its highest diffuse shell for the heavier p block, with core potentials from Cu on. The d block's outer cores and the heavier p block's d shells are correlated, and other cores are frozen. On 14 small reactions of ours, the local approximation was 0.014 eV (0.6% of their mean size) from canonical CCSD(T) on average, and at most 0.04 eV (3%), and bound every complex a little too weakly.", "charges_and_bond_orders": "Charges, Wiberg's bond orders (both in intrinsic atomic orbitals) and frontier levels are ωB97M-V's in SMD. Atoms are numbered by their lines in that point's own structure, and angles are in degrees.", "free_energies": "A free energy adds to each method's energy the zero-point and thermal terms of a rigid rotor and harmonic oscillator, with Grimme's free-rotor entropy for soft modes, at 1 mol/L. Each state is the lowest arrangement that was found for it, with no symmetry number or entropy of conformers, so values are for one bond. Changes of conformer and of hydrogen bonds, the moves of protons away from an intermediate's centre or within the reactants' and products' complexes, and a metal's uptake of water are all taken to be fast.", "barriers_and_rates": "The barrier is the largest rise in free energy along the path, from the separate reactants, their complex, or any intermediate that is reached before that rise's top. B3LYP-D4, with estimated thermal terms, judges which minima off the path are so reached. But where such a minimum seemed deep enough to raise the barrier, and its way in lay within about 30 kJ/mol of that top, ωB97M-V at 25 °C settles it for all methods. Every method's barrier is along the path that is lowest by ωB97M-V, which needn't be its own lowest. Rates are Eyring's, with no tunnelling or recrossing. The continuum is that of pure water at 25 °C at every temperature, which is a rough stand-in for a hot or concentrated bath, and its own entropy is counted in the energy. Bringing molecules together costs a gas's entropy here, so a barrier from the separate reactants probably grows too fast with temperature, by roughly 15 kJ/mol in 100 K, and these rates give no reliable activation energy."}, "known_errors": "These calculations missed their check against measurements, in every method. On 31 measured rates of molecules in water, ωB97M-V's barriers are 13 kJ/mol (17%) off on average, which is over a hundredfold in rate. It orders 49 of 53 clearly different pairs of molecules' rates rightly, but its differences are about as far off as the measured ones are large. Against 19 etch rates of Si, Ge and their compounds, each taken as one site's barrier, it's 27 kJ/mol (30%) off, and orders only 16 of 21 clear pairs rightly, so it doesn't predict selectivities. Its 22 activation energies are 30 kJ/mol (51%) too low on average. No molecule tested an oxidation, fluoride's attack on Si, or any bond of Si or Ge but Si–O, and nothing tested HfO₂, ZrO₂, a low-k film or any III–V compound but AlN. Water's own path also runs in such a bath, so a barrier above water's doesn't mean that this etchant slows the step. In our own tests, three new searches in place of the one, with an earlier and less thorough way of following them up, moved 102 barriers by 4 kJ/mol (6%) on average, 13 of them by over 10, and by at most 26. Converging and vibrating the structures again in a triple-zeta basis on every atom moved 21 smaller cases' barriers by 1.2 kJ/mol (1.4%) on average, and by at most 4. The forces leave out the grid's response. Adding it, on a finer grid, moved 34 structures' free energies by 0.3 kJ/mol on average (0.4% of a typical barrier), and by at most 3.", "separate_reactants": {"about": "The zero of every level is the cluster alone at 1 mol/L, and the etchant together with its waters at 1 mol/L, each in the continuum.", "cluster": {"centre": "Si3", "centre's_charge": 2.06, "centre's_neighbours": [{"atoms": "Si3–C2", "group": "C(C), which leaves", "length_ang": 1.778, "bond_order": 0.79, "charge": -0.56}, {"atoms": "Si3–F4", "group": "F", "length_ang": 1.586, "bond_order": 0.67, "charge": -0.56, "hydrogen_bonds_accepted": 0, "angle_from_the_leaving_atom": 112}, {"atoms": "Si3–F5", "group": "F", "length_ang": 1.586, "bond_order": 0.67, "charge": -0.56, "hydrogen_bonds_accepted": 0, "angle_from_the_leaving_atom": 112}, {"atoms": "Si3–F6", "group": "F", "length_ang": 1.586, "bond_order": 0.67, "charge": -0.56, "hydrogen_bonds_accepted": 0, "angle_from_the_leaving_atom": 112}], "highest_filled_eV": -11.396, "lowest_empty_eV": 0.87}, "etchant_with_its_waters": {"molecules": "OH⁻ + 3 H₂O", "highest_filled_eV": -9.85}}, "mechanism": "associative: the centre takes a new group, and the bond breaks afterwards", "lowest_path_found": [{"point": "the reactants' complex", "molecules": "SiC₂HF₃ + OH⁻ + 3 H₂O", "free_energy_at_25_C_kJ_per_mol": {"ωB97M-V": 28.1, "PBE0-D3(BJ)": 28.9, "r²SCAN-D4": 25.1, "LC-ωPBE-D3(BJ)": 29.6, "CCSD(T)": 29.5, "ωB97M-V in C-PCM": 37.5}, "energy_without_thermal_terms_by_ωB97M-V_kJ_per_mol": -19.8, "centre": "Si3", "centre's_charge": 2.04, "centre's_neighbours": [{"atoms": "Si3–C2", "group": "C(C), which leaves", "length_ang": 1.779, "bond_order": 0.79, "charge": -0.56}, {"atoms": "Si3–F4", "group": "F", "length_ang": 1.584, "bond_order": 0.67, "charge": -0.56, "hydrogen_bonds_accepted": 0, "angle_from_the_leaving_atom": 113}, {"atoms": "Si3–F5", "group": "F", "length_ang": 1.588, "bond_order": 0.67, "charge": -0.56, "hydrogen_bonds_accepted": 0, "angle_from_the_leaving_atom": 111}, {"atoms": "Si3–F6", "group": "F", "length_ang": 1.586, "bond_order": 0.67, "charge": -0.56, "hydrogen_bonds_accepted": 0, "angle_from_the_leaving_atom": 112}], "imaginary_modes_counted_as_real_per_cm": ["17i"]}, {"point": "held point 1", "what": "No lower saddle was found for this part, in which Si3–O7 forms and H14 moves from O7 to O8. In its place this is the structure relaxed with Si3–O7 held apart, from which DFT falls to the bonded side when it's let go.", "force_left_on_that_bond_eV_per_ang": 0.04, "free_energy_at_25_C_kJ_per_mol": {"ωB97M-V": 34.0, "PBE0-D3(BJ)": 35.7, "r²SCAN-D4": 31.8, "LC-ωPBE-D3(BJ)": 36.7, "CCSD(T)": 36.0, "ωB97M-V in C-PCM": 42.0}, "energy_without_thermal_terms_by_ωB97M-V_kJ_per_mol": -22.3, "centre": "Si3", "centre's_charge": 2.04, "centre's_neighbours": [{"atoms": "Si3–C2", "group": "C(C), which leaves", "length_ang": 1.781, "bond_order": 0.79, "charge": -0.56}, {"atoms": "Si3–F4", "group": "F", "length_ang": 1.59, "bond_order": 0.66, "charge": -0.57, "hydrogen_bonds_accepted": 0, "angle_from_the_leaving_atom": 110}, {"atoms": "Si3–F5", "group": "F", "length_ang": 1.585, "bond_order": 0.67, "charge": -0.56, "hydrogen_bonds_accepted": 0, "angle_from_the_leaving_atom": 113}, {"atoms": "Si3–F6", "group": "F", "length_ang": 1.584, "bond_order": 0.67, "charge": -0.56, "hydrogen_bonds_accepted": 0, "angle_from_the_leaving_atom": 114}, {"atoms": "Si3–O7", "group": "OH₂", "length_ang": 3.369, "bond_order": 0, "charge": -0.88, "hydrogen_bonds_accepted": 0, "angle_from_the_leaving_atom": 73}]}, {"point": "intermediate 1", "what": "an adduct", "molecules": "SiC₂H₂OF₃⁻ + 3 H₂O", "free_energy_at_25_C_kJ_per_mol": {"ωB97M-V": -89.2, "PBE0-D3(BJ)": -81.2, "r²SCAN-D4": -83.0, "LC-ωPBE-D3(BJ)": -87.0, "CCSD(T)": -82.4, "ωB97M-V in C-PCM": -91.8}, "energy_without_thermal_terms_by_ωB97M-V_kJ_per_mol": -161.4, "centre": "Si3", "centre's_charge": 1.91, "centre's_neighbours": [{"atoms": "Si3–C2", "group": "C(C), which leaves", "length_ang": 1.851, "bond_order": 0.7, "charge": -0.48}, {"atoms": "Si3–F4", "group": "F", "length_ang": 1.647, "bond_order": 0.59, "charge": -0.61, "hydrogen_bonds_accepted": 0, "angle_from_the_leaving_atom": 118}, {"atoms": "Si3–F5", "group": "F", "length_ang": 1.75, "bond_order": 0.45, "charge": -0.63, "hydrogen_bonds_accepted": 1, "angle_from_the_leaving_atom": 89}, {"atoms": "Si3–F6", "group": "F", "length_ang": 1.702, "bond_order": 0.49, "charge": -0.66, "hydrogen_bonds_accepted": 0, "angle_from_the_leaving_atom": 91}, {"atoms": "Si3–O9", "group": "OH", "length_ang": 1.651, "bond_order": 0.76, "charge": -0.94, "hydrogen_bonds_accepted": 0, "angle_from_the_leaving_atom": 122}]}, {"point": "saddle 1", "what": "Between the two ends of its descents, Si3–C2 breaks.", "unstable_mode_per_cm": "142i", "that_mode_mostly_changes": ["C2–Si3"], "free_energy_at_25_C_kJ_per_mol": {"ωB97M-V": -5.1, "PBE0-D3(BJ)": 2.9, "r²SCAN-D4": -3.9, "LC-ωPBE-D3(BJ)": 9.4, "CCSD(T)": 3.7, "ωB97M-V in C-PCM": -8.6}, "energy_without_thermal_terms_by_ωB97M-V_kJ_per_mol": -72.8, "centre": "Si3", "centre's_charge": 2.07, "centre's_neighbours": [{"atoms": "Si3–C2", "group": "C(C), which leaves", "length_ang": 2.94, "bond_order": 0.12, "charge": -0.54}, {"atoms": "Si3–F4", "group": "F", "length_ang": 1.594, "bond_order": 0.64, "charge": -0.57, "hydrogen_bonds_accepted": 0, "angle_from_the_leaving_atom": 77}, {"atoms": "Si3–F5", "group": "F", "length_ang": 1.594, "bond_order": 0.64, "charge": -0.57, "hydrogen_bonds_accepted": 0, "angle_from_the_leaving_atom": 75}, {"atoms": "Si3–F6", "group": "F", "length_ang": 1.613, "bond_order": 0.61, "charge": -0.6, "hydrogen_bonds_accepted": 0, "angle_from_the_leaving_atom": 174}, {"atoms": "Si3–O7", "group": "OH", "length_ang": 1.587, "bond_order": 0.86, "charge": -0.93, "hydrogen_bonds_accepted": 0, "angle_from_the_leaving_atom": 82}]}, {"point": "intermediate 2", "what": "an intermediate with the bond broken and a new group on the centre", "molecules": "SiHOF₃ + C₂H⁻ + 3 H₂O", "free_energy_at_25_C_kJ_per_mol": {"ωB97M-V": -16.4, "PBE0-D3(BJ)": -15.0, "r²SCAN-D4": -21.5, "LC-ωPBE-D3(BJ)": -5.9, "CCSD(T)": -10.6, "ωB97M-V in C-PCM": -21.0}, "energy_without_thermal_terms_by_ωB97M-V_kJ_per_mol": -77.4, "centre": "Si3", "centre's_charge": 2.11, "centre's_neighbours": [{"atoms": "Si3–C2", "group": "C(C), which leaves", "length_ang": 3.794, "bond_order": 0, "charge": -0.55}, {"atoms": "Si3–F4", "group": "F", "length_ang": 1.593, "bond_order": 0.64, "charge": -0.58, "hydrogen_bonds_accepted": 0, "angle_from_the_leaving_atom": 69}, {"atoms": "Si3–F5", "group": "F", "length_ang": 1.593, "bond_order": 0.64, "charge": -0.58, "hydrogen_bonds_accepted": 0, "angle_from_the_leaving_atom": 72}, {"atoms": "Si3–F6", "group": "F", "length_ang": 1.594, "bond_order": 0.64, "charge": -0.58, "hydrogen_bonds_accepted": 0, "angle_from_the_leaving_atom": 171}, {"atoms": "Si3–O7", "group": "OH", "length_ang": 1.575, "bond_order": 0.9, "charge": -0.96, "hydrogen_bonds_accepted": 0, "angle_from_the_leaving_atom": 79}]}, {"point": "saddle 2", "what": "Between the two ends of its descents, H12 moves from O7 to O10 and H18 moves from O10 to C2.", "unstable_mode_per_cm": "389i", "that_mode_mostly_changes": ["O10–H12", "O7–H12"], "free_energy_at_25_C_kJ_per_mol": {"ωB97M-V": -18.8, "PBE0-D3(BJ)": -19.4, "r²SCAN-D4": -26.9, "LC-ωPBE-D3(BJ)": -10.2, "CCSD(T)": -11.4, "ωB97M-V in C-PCM": -23.6}, "energy_without_thermal_terms_by_ωB97M-V_kJ_per_mol": -72.3, "note": "By ωB97M-V, with the thermal terms, it lies under a neighbouring minimum, and so is no barrier from that side.", "centre": "Si3", "centre's_charge": 2.09, "centre's_neighbours": [{"atoms": "Si3–C2", "group": "C(C), which leaves", "length_ang": 3.763, "bond_order": 0, "charge": -0.54}, {"atoms": "Si3–F4", "group": "F", "length_ang": 1.598, "bond_order": 0.63, "charge": -0.58, "hydrogen_bonds_accepted": 0, "angle_from_the_leaving_atom": 70}, {"atoms": "Si3–F5", "group": "F", "length_ang": 1.599, "bond_order": 0.63, "charge": -0.58, "hydrogen_bonds_accepted": 0, "angle_from_the_leaving_atom": 72}, {"atoms": "Si3–F6", "group": "F", "length_ang": 1.599, "bond_order": 0.64, "charge": -0.58, "hydrogen_bonds_accepted": 0, "angle_from_the_leaving_atom": 171}, {"atoms": "Si3–O7", "group": "OH", "length_ang": 1.567, "bond_order": 0.95, "charge": -1.0, "hydrogen_bonds_accepted": 0, "angle_from_the_leaving_atom": 77}], "other_changing_bonds": [{"atoms": "C2–H18", "length_ang": 1.65, "bond_order": 0.26}, {"atoms": "O7–H12", "length_ang": 1.137, "bond_order": 0.49}, {"atoms": "O10–H12", "length_ang": 1.288, "bond_order": 0.35}, {"atoms": "O10–H18", "length_ang": 1.057, "bond_order": 0.6}], "other_imaginary_modes_counted_as_real_per_cm": ["24i"]}, {"point": "the products' complex", "molecules": "SiH₂O₂F₃⁻ + C₂H₂ + 2 H₂O", "free_energy_at_25_C_kJ_per_mol": {"ωB97M-V": -145.2, "PBE0-D3(BJ)": -128.8, "r²SCAN-D4": -135.9, "LC-ωPBE-D3(BJ)": -141.7, "CCSD(T)": -141.1, "ωB97M-V in C-PCM": -148.4}, "energy_without_thermal_terms_by_ωB97M-V_kJ_per_mol": -214.3, "centre": "Si3", "centre's_charge": 2.0, "centre's_neighbours": [{"atoms": "Si3–C2", "group": "CH(C), which leaves", "length_ang": 4.316, "bond_order": 0, "charge": -0.24}, {"atoms": "Si3–F4", "group": "F", "length_ang": 1.691, "bond_order": 0.5, "charge": -0.66, "hydrogen_bonds_accepted": 0}, {"atoms": "Si3–F5", "group": "F", "length_ang": 1.716, "bond_order": 0.5, "charge": -0.66, "hydrogen_bonds_accepted": 0}, {"atoms": "Si3–F6", "group": "F", "length_ang": 1.645, "bond_order": 0.59, "charge": -0.61, "hydrogen_bonds_accepted": 0}, {"atoms": "Si3–O7", "group": "OH", "length_ang": 1.675, "bond_order": 0.68, "charge": -0.88, "hydrogen_bonds_accepted": 1}, {"atoms": "Si3–O9", "group": "OH", "length_ang": 1.677, "bond_order": 0.68, "charge": -0.9, "hydrogen_bonds_accepted": 1}], "imaginary_modes_counted_as_real_per_cm": ["12i"]}], "barrier": {"at_25_C_kJ_per_mol": {"ωB97M-V": 84.0, "PBE0-D3(BJ)": 84.1, "r²SCAN-D4": 79.1, "LC-ωPBE-D3(BJ)": 96.4, "CCSD(T)": 86.0, "ωB97M-V in C-PCM": 83.1}, "range_over_the_methods_kJ_per_mol": 17.3, "that_range_as_percent_of_ωB97M-V's_barrier": 21, "by_ωB97M-V_it_runs": "from intermediate 1 to saddle 1", "its_parts_by_ωB97M-V_kJ_per_mol": {"energy_in_a_vacuum": 56.1, "the_continuum": 32.5, "zero_point_energy": -6.0, "thermal_enthalpy": -1.8, "minus_T_times_entropy": 3.3}, "the_same_rise_by_the_structures'_B3LYP-D4_kJ_per_mol": 104.4}, "rates": [{"celsius": 25, "barrier_by_ωB97M-V_kJ_per_mol": 84.0, "log10_of_the_rate_per_second_with_1_mol_per_L_of_etchant": {"ωB97M-V": -1.9, "PBE0-D3(BJ)": -1.9, "r²SCAN-D4": -1.1, "LC-ωPBE-D3(BJ)": -4.1, "CCSD(T)": -2.3, "ωB97M-V in C-PCM": -1.8}}, {"celsius": 80, "barrier_by_ωB97M-V_kJ_per_mol": 84.7, "log10_of_the_rate_per_second_with_1_mol_per_L_of_etchant": {"ωB97M-V": 0.3, "PBE0-D3(BJ)": 0.3, "r²SCAN-D4": 1.1, "LC-ωPBE-D3(BJ)": -1.5, "CCSD(T)": 0.0, "ωB97M-V in C-PCM": 0.5}}], "another_path": {"mechanism": "associative: the centre takes a new group, and the bond breaks afterwards", "points": ["the reactants' complex", "held point 1", "intermediate 1", {"point": "saddle 3", "what": "Between the two ends of its descents, Si3–C2 breaks, H17 moves from O9 to O10 and H18 moves from O10 to C2.", "unstable_mode_per_cm": "176i", "that_mode_mostly_changes": ["C2–Si3"], "free_energy_at_25_C_kJ_per_mol": {"ωB97M-V": -5.0, "PBE0-D3(BJ)": 2.4, "r²SCAN-D4": -4.1, "LC-ωPBE-D3(BJ)": 9.1, "CCSD(T)": 3.6, "ωB97M-V in C-PCM": -8.3}, "energy_without_thermal_terms_by_ωB97M-V_kJ_per_mol": -71.4, "centre": "Si3", "centre's_charge": 2.06, "centre's_neighbours": [{"atoms": "Si3–C2", "group": "C(C), which leaves", "length_ang": 2.856, "bond_order": 0.14, "charge": -0.55}, {"atoms": "Si3–F4", "group": "F", "length_ang": 1.596, "bond_order": 0.63, "charge": -0.57, "hydrogen_bonds_accepted": 0, "angle_from_the_leaving_atom": 75}, {"atoms": "Si3–F5", "group": "F", "length_ang": 1.616, "bond_order": 0.61, "charge": -0.6, "hydrogen_bonds_accepted": 0, "angle_from_the_leaving_atom": 171}, {"atoms": "Si3–F6", "group": "F", "length_ang": 1.596, "bond_order": 0.63, "charge": -0.57, "hydrogen_bonds_accepted": 0, "angle_from_the_leaving_atom": 75}, {"atoms": "Si3–O9", "group": "OH", "length_ang": 1.59, "bond_order": 0.86, "charge": -0.94, "hydrogen_bonds_accepted": 0, "angle_from_the_leaving_atom": 87}], "other_changing_bonds": [{"atoms": "O10–H17", "length_ang": 1.561, "bond_order": 0.17}], "other_imaginary_modes_counted_as_real_per_cm": ["16i"]}, "the products' complex"], "barrier_at_25_C_kJ_per_mol": {"ωB97M-V": 84.2, "PBE0-D3(BJ)": 83.6, "r²SCAN-D4": 78.9, "LC-ωPBE-D3(BJ)": 96.1, "CCSD(T)": 86.0, "ωB97M-V in C-PCM": 83.4}}, "other_minima": [{"point": "intermediate 3", "what": "an adduct", "molecules": "SiC₂H₄O₂F₃⁻ + 2 H₂O", "free_energy_at_25_C_kJ_per_mol": {"ωB97M-V": -66.6, "PBE0-D3(BJ)": -52.8, "r²SCAN-D4": -59.8, "LC-ωPBE-D3(BJ)": -62.9, "CCSD(T)": -55.0, "ωB97M-V in C-PCM": -71.2}, "energy_without_thermal_terms_by_ωB97M-V_kJ_per_mol": -148.8, "centre": "Si3", "centre's_charge": 1.85, "centre's_neighbours": [{"atoms": "Si3–C2", "group": "C(C), which leaves", "length_ang": 1.896, "bond_order": 0.67, "charge": -0.43}, {"atoms": "Si3–F4", "group": "F", "length_ang": 1.71, "bond_order": 0.5, "charge": -0.65, "hydrogen_bonds_accepted": 0, "angle_from_the_leaving_atom": 94}, {"atoms": "Si3–F5", "group": "F", "length_ang": 1.707, "bond_order": 0.49, "charge": -0.65, "hydrogen_bonds_accepted": 0, "angle_from_the_leaving_atom": 94}, {"atoms": "Si3–F6", "group": "F", "length_ang": 1.698, "bond_order": 0.5, "charge": -0.65, "hydrogen_bonds_accepted": 0, "angle_from_the_leaving_atom": 95}, {"atoms": "Si3–O7", "group": "OH₂", "length_ang": 2.016, "bond_order": 0.33, "charge": -0.7, "hydrogen_bonds_accepted": 0, "angle_from_the_leaving_atom": 176}, {"atoms": "Si3–O8", "group": "OH", "length_ang": 1.741, "bond_order": 0.57, "charge": -0.9, "hydrogen_bonds_accepted": 1, "angle_from_the_leaving_atom": 97}]}], "net_reaction": {"about": "That bond's reaction with the neutral reagent, between separate molecules in the continuum with no explicit water, each at 1 mol/L but for water, which is pure. Against eight measured equilibria, ωB97M-V's net reactions are 28 kJ/mol (109%) too favourable for the four in which HF replaces a borate's OH, and 6 (47%) off on average for the rest.", "smiles": "C#C[Si](F)(F)F + O >> C#C + O[Si](F)(F)F", "free_energy_at_25_C_kJ_per_mol": {"ωB97M-V": -74.2, "PBE0-D3(BJ)": -67.5, "r²SCAN-D4": -72.8, "LC-ωPBE-D3(BJ)": -72.9, "CCSD(T)": -73.4, "ωB97M-V in C-PCM": -79.1}, "energy_without_thermal_terms_by_ωB97M-V_kJ_per_mol": -66.1}, "other_saddles_or_held_points": {"about": "These are the structures' own B3LYP-D4 energies, with no thermal terms, above the reactants' complex. None is on the paths above.", "list": [{"between": ["intermediate 3", "intermediate 1"], "is_a_saddle": true, "energy_kJ_per_mol": -107.4, "changing_bonds_ang": ["Si–O 2.68"]}, {"between": ["the products' complex", "an intermediate with the bond broken and a new group on the centre"], "is_a_saddle": true, "energy_kJ_per_mol": -51.4, "changing_bonds_ang": ["C–H 1.47", "O–H 1.15", "O–H 1.37", "O–H 1.09"]}, {"between": ["intermediate 1", "an adduct"], "is_a_saddle": true, "energy_kJ_per_mol": -44.9, "changing_bonds_ang": ["O–H 1.06", "O–H 1.37", "O–H 1.45", "O–H 1.10"]}, {"between": ["the products' complex", "intermediate 3"], "is_a_saddle": true, "energy_kJ_per_mol": -14.2, "changing_bonds_ang": ["C–Si 2.62", "C–H 1.61", "O–H 1.07"]}, {"between": ["the reactants' complex", "an adduct"], "is_a_saddle": false, "energy_kJ_per_mol": 0.6, "changing_bonds_ang": ["Si–O 3.37"]}]}, "starts_in_the_search": 7320, "series": ["SiF₃ bound to an organic group, in which what changes is the group that leaves", "SiF₃–C≡CH with each etchant"], "structures_ang": {"the separate cluster": ["C 0.933 1.415 1.035", "C 0.363 0.547 0.400", "Si -0.474 -0.719 -0.526", "F -0.299 -2.152 0.132", "F -2.034 -0.447 -0.627", "F 0.070 -0.829 -2.012", "H 1.440 2.184 1.599"], "the reactants' complex": ["C -2.689 0.944 -0.733", "C -1.584 0.809 -1.225", "Si 0.028 0.631 -1.956", "F 0.481 -0.882 -2.068", "F 0.063 1.222 -3.429", "F 1.146 1.405 -1.140", "O 0.608 -0.872 1.453", "O 0.011 1.625 1.941", "O -1.304 -2.323 0.427", "O 2.937 -0.869 0.276", "H -3.669 1.063 -0.294", "H 0.762 -1.248 2.332", "H 0.415 2.133 1.223", "H 0.244 0.655 1.736", "H -0.565 -1.743 0.823", "H -1.924 -1.694 0.032", "H 3.015 0.006 -0.129", "H 2.026 -0.863 0.731"], "held point 1": ["C -2.125 1.204 -1.611", "C -1.048 1.555 -1.167", "Si 0.517 2.112 -0.527", "F 0.395 3.603 0.011", "F 1.657 2.138 -1.629", "F 1.046 1.253 0.695", "O 0.948 -1.033 -1.653", "O 0.099 -1.897 0.650", "O -1.807 -0.453 1.688", "O 2.213 -1.387 2.101", "H -3.081 0.890 -2.005", "H 0.161 -0.821 -2.174", "H -0.125 -2.838 0.630", "H 0.587 -1.393 -0.771", "H -2.091 0.137 0.975", "H -1.079 -1.029 1.270", "H 2.343 -0.436 1.975", "H 1.391 -1.605 1.542"], "intermediate 1": ["C -0.570 2.673 -1.566", "C -0.432 1.477 -1.763", "Si -0.231 -0.341 -2.045", "F 0.863 -0.827 -3.177", "F 1.080 -0.352 -0.886", "F -1.434 -0.316 -3.249", "O 1.363 1.291 1.247", "O -0.283 -2.451 1.249", "O -1.080 -1.465 -1.184", "O -0.023 -0.323 2.967", "H -0.695 3.730 -1.394", "H 0.913 2.120 1.021", "H -0.187 -1.704 1.893", "H 0.586 -2.879 1.234", "H -0.696 -1.775 -0.329", "H 1.275 0.739 0.439", "H 0.442 0.336 2.394", "H -0.891 0.069 3.151"], "saddle 1": ["C 0.388 2.366 0.971", "C 0.652 1.404 0.237", "Si 2.227 -1.066 0.497", "F 2.543 -0.604 -0.995", "F 2.877 -0.044 1.534", "F 3.223 -2.327 0.630", "O 0.805 -1.683 0.836", "O -2.635 -0.796 -0.981", "O -0.357 0.192 -2.087", "O -1.358 -0.382 1.415", "H 0.178 3.211 1.609", "H -0.042 -1.164 1.050", "H -3.372 -0.192 -1.155", "H -1.860 -0.409 -1.467", "H -0.498 0.940 -2.686", "H 0.088 0.595 -1.270", "H -1.927 -0.530 0.619", "H -0.931 0.488 1.242"], "intermediate 2": ["C 0.828 2.794 0.893", "C 0.094 1.883 0.493", "Si 2.114 -1.322 0.691", "F 1.959 -0.824 -0.814", "F 2.919 -0.173 1.446", "F 3.121 -2.556 0.633", "O 0.768 -1.755 1.386", "O -2.475 -1.122 -1.193", "O -0.827 0.879 -2.008", "O -1.319 -0.405 1.224", "H 1.465 3.593 1.242", "H -0.136 -1.204 1.330", "H -2.116 -1.961 -1.521", "H -1.905 -0.420 -1.600", "H -1.265 1.631 -2.435", "H -0.530 1.226 -1.112", "H -1.803 -0.733 0.427", "H -0.891 0.468 0.916"], "saddle 2": ["C 0.773 2.728 0.775", "C 0.059 1.730 0.631", "Si 2.256 -1.322 0.752", "F 2.250 -0.697 -0.719", "F 2.911 -0.196 1.678", "F 3.361 -2.477 0.699", "O 0.877 -1.877 1.248", "O -2.406 -1.210 -1.220", "O -0.779 0.830 -2.018", "O -1.184 -0.605 1.182", "H 1.393 3.602 0.901", "H -0.107 -1.310 1.219", "H -3.337 -0.948 -1.264", "H -1.903 -0.456 -1.620", "H -1.192 1.599 -2.440", "H -0.502 1.152 -1.119", "H -1.696 -0.880 0.381", "H -0.774 0.338 0.934"], "the products' complex": ["C -2.232 2.385 1.282", "C -1.626 2.575 0.250", "Si 1.093 -0.654 1.149", "F 0.976 -2.256 0.620", "F 1.229 0.957 1.723", "F 1.532 -1.189 2.641", "O -0.535 -0.443 0.815", "O -1.336 -1.112 -1.735", "O 2.285 -0.382 0.002", "O 1.354 -1.006 -2.608", "H -2.773 2.220 2.200", "H -0.870 0.457 0.972", "H -1.109 -0.919 -0.794", "H -1.696 -2.012 -1.726", "H -1.086 2.743 -0.668", "H 2.631 0.523 0.013", "H 1.764 -0.807 -1.740", "H 0.398 -1.081 -2.395"], "saddle 3": ["C 0.874 -1.812 1.787", "C 0.902 -0.819 1.050", "Si 0.325 1.961 1.360", "F 1.454 1.649 2.444", "F -0.056 3.474 1.779", "F -1.042 1.221 1.721", "O -0.992 -0.650 -2.713", "O -1.811 -1.233 -0.155", "O 0.741 2.118 -0.167", "O 1.435 0.058 -1.548", "H 0.853 -2.675 2.436", "H -0.996 -1.475 -3.222", "H -1.359 -0.893 -1.827", "H -2.335 -0.502 0.208", "H -0.951 -1.177 0.328", "H 0.639 -0.209 -2.066", "H 1.021 1.345 -0.767", "H 1.298 -0.379 -0.648"], "intermediate 3": ["C 3.370 -0.630 -1.854", "C 2.334 -0.759 -1.218", "Si 0.719 -0.954 -0.245", "F 1.372 -2.130 0.811", "F 0.132 -2.211 -1.240", "F 1.098 0.255 0.886", "O -0.949 -1.271 0.843", "O -0.212 0.220 -1.131", "O -1.288 2.441 -0.153", "O -1.952 0.909 1.979", "H 4.282 -0.515 -2.416", "H -0.779 -1.910 1.554", "H -0.842 1.644 -0.560", "H -0.683 -0.164 -1.883", "H -0.577 3.079 0.010", "H -1.772 1.577 1.266", "H -2.917 0.876 2.065", "H -1.337 -0.456 1.286"]}, "run_times": ["search by a learned potential (OrbMol-v2) plus a model of solvation, 3 runs (11 to 18 atoms): 147 to 1,161 s each on 16 vCPUs (AMD EPYC).", "convergence of saddles, with the descents to their ends, by B3LYP-D4 in C-PCM water, in PySCF, 10 runs (18 atoms): 267 to 607 s each on 8 vCPUs (AMD EPYC, Intel Xeon).", "relaxation of the lowest candidates by B3LYP-D4 in C-PCM water, in PySCF, 6 runs (18 atoms): 28 to 386 s each on 8 vCPUs (AMD EPYC, Intel Xeon).", "vibrations by B3LYP-D4 in C-PCM water, in PySCF, 9 runs (18 atoms): 198 to 300 s each on 16 vCPUs (AMD EPYC, Intel Xeon).", "def2-TZVPD single points in PySCF, in four functionals in SMD water, and in ωB97M-V also in C-PCM and a vacuum, 18 runs (3 to 18 atoms): 18 to 551 s each on 4 vCPUs (AMD EPYC, Intel Xeon).", "search by a learned potential (OrbMol-v2) plus a model of solvation, 4 runs (3 to 7 atoms): 10 to 93 s each on 4 vCPUs (AMD EPYC).", "relaxation of the lowest candidates by B3LYP-D4 in C-PCM water, in PySCF, 5 runs (3 to 11 atoms): 16 to 108 s each on 4 vCPUs (AMD EPYC).", "vibrations by B3LYP-D4 in C-PCM water, in PySCF, 5 runs (3 to 11 atoms): 7 to 101 s each on 4 vCPUs (AMD EPYC, Intel Xeon)."]}